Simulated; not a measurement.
{"formula": "Ba2CaSnSe4", "space_group": "P2/m", "property": "band gap", "method": {"name": "HSE06, without phonons or spin–orbit coupling, but for the values that name the coupling", "program": "dft", "known_error": "In our tests on 150 semiconductors to which it gave 1 to 4 eV, HSE06 missed the measured gap by 0.3 eV on average, and was up to about 1 eV too narrow in ionic ones."}, "notes": ["The change that spin–orbit coupling makes to the gap is from HSE06 made self-consistent with it.", "Coordinates of k are in the reciprocal axes of the conventional cell."], "values": {"band_gap_eV": 2.13, "gap_type": "indirect", "valence_top_at": "zone-boundary point k = (0, 0, 0.5)", "conduction_bottom_at": "Γ", "least_direct_gap_eV": 2.38, "least_direct_gap_at": "zone-boundary point k = (0.5, 0, 0)", "band_gap_with_spin_orbit_eV": 2.12, "least_direct_gap_with_spin_orbit_eV": 2.34}, "structure": {"cell": {"a": 7.681, "b": 4.445, "c": 7.739, "beta": 109.38}, "sites": [["Ba", "1a", 0, 0, 0], ["Ba", "1f", 0, 0.5, 0.5], ["Ca", "1e", 0.5, 0.5, 0], ["Sn", "1g", 0.5, 0, 0.5], ["Se", "2m", 0.2748, 0, 0.7617], ["Se", "2n", 0.2724, 0.5, 0.2532]], "relaxed_in": "r²SCAN+rVV10", "starting_structure": "a calculated one from the Alexandria database"}, "ground_state": {"method": "r²SCAN+rVV10", "program": "dft", "energy_above_hull_meV_per_atom": 75, "band_gap_eV": 1.71, "band_gap_with_spin_orbit_eV": 1.71, "magnetic_order": "none"}, "run_times": {"this_property": ["HSE06 single point with band energies, 2 runs (8 atoms): 16 s (18 k-points, bands at 2 k-points) and 34 s (45 k-points, bands at 11 k-points) on 16 vCPUs (AMD EPYC).", "HSE06+SOC single point with band energies (8 atoms, 18 k-points, bands at 2 k-points): 90 s on 16 vCPUs (AMD EPYC).", "Together these used 37 vCPU-minutes."]}}